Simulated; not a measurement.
{"formula": "SiSe2", "space_group": "Ibam", "property": "relaxed structure and ground state", "method": {"name": "BLYP", "program": "dft", "in_general": "The crystal is relaxed with density functional theory in a plane-wave PAW code, using BLYP, a GGA functional, with spin. DFT starts from a learned potential's guess (PET-MAD or PET-OMat) where that lies near the starting structure, and from the starting structure too where the guess goes far. A few collinear magnetic orders are tried wherever a moment survives, and the relaxation keeps the starting symmetry unless such an order lowers it. All this is at 0 K, for perfectly ordered crystals, without zero-point energy, spin–orbit coupling, a Hubbard U or long-range dispersion forces."}, "caution": "Some of these results are doubtful; see the notes after them.", "values": {"volume_Å3_per_atom": 105.47, "density_g_per_cm3": 0.98, "formation_energy_eV_per_atom": -0.469, "band_gap_eV": 2.39, "least_direct_gap_eV": 2.67, "magnetic_order": "none"}, "structure": {"cell": {"a": 11.072, "b": 18.84, "c": 6.067}, "sites": [["Si", "4a", 0, 0, 0.25], ["Se", "8j", 0.1127, 0.0662, 0]], "relaxed_in": "BLYP", "starting_structure": "a measured one from the Crystallography Open Database", "before_relaxation": {"space_group": "Ibam", "cell": {"a": 5.998, "b": 9.669, "c": 5.851}, "sites": [["Si", "4a", 0, 0, 0.25], ["Se", "8j", 0.2116, 0.1234, 0]]}}, "measured": ["The calculation began from the structure of COD 2107125 (Peters and Krebs, Acta Crystallographica B 38, 1270, 1982)."], "notes_on_the_results": {"notes": ["Relaxed SiSe₂: space group Ibam, 6 atoms in the primitive cell, 105.47 Å³ per atom, 0.98 g/cm³", "Neighbours: Si has 4 Se at 2.33 Å [SiSe₄ tetrahedron, angles 99 to 115°]. Se has 2 Si at 2.33 Å (81° apart). The shortest Si–Si distance is 3.03 Å.", "The strongest bonds, judged by their lengths, form chains.", "DFT ends in this structure from a learned potential's guess, which lay near the starting structure.", "Formation energy: −0.469 eV per atom, from Si (space group Fd-3m) and trigonal Se (space group P3_121).", "Magnetism: no moments survive from a start with parallel spins.", "Band gap (BLYP): 2.39 eV, indirect, from the zone-boundary point k = (0, 1, 0) to a point near k = (0.17, 0.17, 0.39). The least direct gap is 2.67 eV, at a point near k = (0.08, 0.92, 0.14). Here k is in the reciprocal axes of the conventional cell."], "on_the_method": {"caveats": ["Its layers, chains or molecules are all but unbound in this functional, so its volume probably depends on where the relaxation stopped."]}}, "run_times": {"this_calculation": ["BLYP single point (6 atoms, 48 k-points, spin-polarised): 5 s on 4 vCPUs (Intel Xeon).", "BLYP relaxation, 3 runs (6 atoms): from 9 s (16 k-points, 2 steps) to 69 s (48 k-points, 30 steps) on 4 vCPUs, summing to 91 s.", "BLYP single point with band energies, 2 runs (6 atoms, 16 k-points): 8 s (bands at 26 k-points) and 10 s (bands at 40 k-points) on 4 vCPUs (Intel Xeon).", "Together these used 7.6 vCPU-minutes."]}}